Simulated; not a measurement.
{"formula": "Ce6PuO12", "space_group": "R-3", "property": "orbital make-up of the electronic states", "method": {"name": "r²SCAN+U (U = 1 eV on Ce and 1 eV on Pu), with Löwdin's projections of the states", "program": "dft", "known_error": "We haven't tested it with a U on an f shell, and without a U another choice of orbitals often changes a share by 10 to 60% of itself, and typically moves a centre by 0.1 eV, or by 0.3 for an early metal's d and 0.7 for a metal's p."}, "notes": ["The DFT code projects the states on free atoms' orbitals, made orthogonal by Löwdin's method, and our own script averages over energy, so counts and shares are approximate.", "A shell's centre is the mean energy of the middle 80% of its filled states, over all its element's atoms, and its marks are the means around their 10% and 90% points. Its count includes its share of the bonds, so a formally empty shell has one too.", "What a shell has below the lowest energy that is counted, as in the 2s bands of N, O and F, is left out, so its count can be short.", "Energies are from the Fermi level, and states are counted down to −12 eV. A shell may have gaps between its marks, so its centre is a mean and needn't be a level. Weight in a distant band can pull a mark far out, and the centre too.", "The U lowers the filled states of the shell that it acts on and raises the empty ones, so these figures depend on its size.", "In reality the 5f states of Pu are much changed by spin–orbit coupling and by correlation, which are left out, so their figures are only a rough guide.", "Densities of states are of both spins, and are converged to about 5%, except beside narrow peaks and in dips. Those at the Fermi level are averaged over about 0.1 eV, so beside a steep edge they take in its tail.", "Most metals' empty p shells aren't projected on, so their neighbours' counts and shares take in part of that weight.", "The d shells of Ce and Pu are wide enough to take in part of the neighbours' states, so their weight in the filled states and at the Fermi level can be too high.", "These states are calculated without spin–orbit coupling, which would split Ce 4f.", "The remaining notes are on the crystal's structure and ground state.", "r²SCAN+U can choose the wrong magnetic order, or give one to a crystal that really has none."], "caution": "The crystal's structure or ground state is in some doubt; see the notes after the results.", "values": {"filled_shells": {"Ce 5d": {"electrons_per_atom": 1.3, "centre_eV": -4.48, "lower_mark_eV": -5.3, "upper_mark_eV": -3.3}, "Ce 4f": {"electrons_per_atom": 1.0, "centre_eV": -1.07, "lower_mark_eV": -3.8, "upper_mark_eV": 0.0}, "Pu 6d": {"electrons_per_atom": 1.4, "centre_eV": -4.75, "lower_mark_eV": -5.4, "upper_mark_eV": -3.5}, "Pu 5f": {"electrons_per_atom": 4.8, "centre_eV": -2.51, "lower_mark_eV": -4.4, "upper_mark_eV": -1.6}, "O 2p": {"electrons_per_atom": 4.7, "centre_eV": -3.87, "lower_mark_eV": -5.1, "upper_mark_eV": -2.8}}, "states_at_the_fermi_level_per_eV_per_atom": 1.36, "mean_states_per_eV_per_atom_in_ranges_from_the_fermi_level": {"−1.5 to 0 eV": 0.14, "−0.3 to 0 eV": 0.7, "0 to 0.3 eV": 0.35, "0 to 1.5 eV": 0.45}, "shares_at_the_fermi_level_percent": {"Ce 4f": 96, "O 2p": 2, "Pu 5f": 1, "Ce 5d": 1}, "states_at_the_fermi_level_per_eV_per_atom_of_its_element": {"Ce 5d": 0.033, "Ce 4f": 4.13, "Pu 6d": 0.06, "Pu 5f": 0.26, "O 2p": 0.038}}, "structure": {"cell": {"a": 10.344, "c": 9.611}, "sites": [["Ce", "18f", 0.0466, 0.2549, 0.6529], ["Pu", "3a", 0, 0, 0], ["O", "18f", 0.035, 0.2209, 0.3982], ["O", "18f", 0.0384, 0.2095, 0.8946]], "relaxed_in": "r²SCAN+U (U = 1 eV on Ce and 1 eV on Pu)", "starting_structure": "a calculated one from the Alexandria database"}, "ground_state": {"method": "r²SCAN+U", "program": "dft", "energy_above_hull_meV_per_atom": 0, "magnetic_order": "ferromagnetic", "kind_of_order_is_decided_in_this_method": false}, "notes_on_the_results": {"notes": ["Within 1.5 eV of the Fermi level the density of states, per eV and atom and averaged over about 0.1 eV, is highest (1.80) at +1.45 eV. Unaveraged, it is under 0.002, as in a gap or a very light band, from about −1.53 to −0.18 eV.", "The remaining notes are on the crystal's structure and ground state.", "One compound that might be among its lowest competing phases, Ce₁₆O₂₇ (from the Materials Project, space group P1, with 86 atoms in its primitive cell), went uncalculated, so the energy above the hull may be too low.", "The ground state's moments on plutonium are the spins alone, without the orbital moments that spin–orbit coupling brings. The real moments on plutonium, and their order, may be quite different, or they may vanish.", "The magnetic order is undecided, since the lowest states are too close to rank with confidence.", "The electrons with a U may settle in several states, and this is the lowest that a search found in this cell.", "The ground state's Fermi level lies less than 0.1 eV below a gap of about 0.6 eV, with 2 holes between them for every 19 atoms.", "The crystal comes out as a metal with its U, which suits insulators: a U favours moments, and an order of charges or orbitals that would open a gap can be missed."]}, "run_times": {"this_property": ["r²SCAN+U single point with density of states (19 atoms, 6×6×6 k-mesh, 10×10×10 k-mesh for the density of states, spin-polarised): 3.0 min on 16 vCPUs (Intel Xeon)."]}}